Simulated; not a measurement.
{"formula": "Zr8C3N4", "space_group": "C2/m", "property": "orbital make-up of the electronic states", "method": {"name": "r²SCAN, with Löwdin's projections of the states", "program": "our DFT code", "known_error": "In our tests on 61 crystals, our DFT code and VASP agreed within 0.05 eV on a centre and 1 point on a share nine times in ten, but another choice of orbitals often changes a share by 10 to 60% of itself, and typically moves a centre by 0.1 eV, or by 0.3 for an early metal's d and 0.7 for a metal's p."}, "notes": ["Our DFT code projects the states on free atoms' orbitals, made orthogonal by Löwdin's method, and our own script averages over energy, so counts and shares are approximate.", "A shell's centre is the mean energy of the middle 80% of its filled states, over all its element's atoms, and its marks are the means around their 10% and 90% points. Its count includes its share of the bonds, so a formally empty shell has one too.", "What a shell has below the lowest energy that is counted, as in the 2s bands of N, O and F, is left out, so its count can be short.", "Energies are from the Fermi level, and states are counted down to −12 eV. A shell may have gaps between its marks, so its centre is a mean and needn't be a level. Weight in a distant band can pull a mark far out, and the centre too.", "Densities of states are of both spins, and are converged to about 5%, except beside narrow peaks and in dips. Those at the Fermi level are averaged over about 0.1 eV, so beside a steep edge they take in its tail.", "The rest of the states lies in shells that aren't named, such as most elements' outer s, or in no orbital, as between the atoms. Most metals' empty p shells aren't projected on, so their neighbours' counts and shares take in part of that weight."], "structure": {"cell": {"a": 9.271, "b": 9.289, "c": 6.561, "beta": 134.9}, "sites": [["Zr", "4g", 0, 0.2486, 0], ["Zr", "4h", 0, 0.2567, 0.5], ["Zr", "4i", 0.2567, 0, 0.0146], ["Zr", "4i", 0.2563, 0, 0.5006], ["C", "2a", 0, 0, 0], ["C", "4f", 0.25, 0.25, 0.5], ["N", "2b", 0, 0.5, 0], ["N", "2d", 0, 0.5, 0.5], ["N", "4e", 0.25, 0.25, 0]], "relaxed_in": "r²SCAN", "starting_structure": "a calculated one from the Alexandria database"}, "values": {"filled_shells": {"Zr 4d": {"electrons_per_atom": 2.6, "centre_eV": -3.57, "lower_mark_eV": -7.3, "upper_mark_eV": -0.8}, "C 2p": {"electrons_per_atom": 3.3, "centre_eV": -3.4, "lower_mark_eV": -4.9, "upper_mark_eV": -1.8}, "N 2p": {"electrons_per_atom": 4.1, "centre_eV": -5.01, "lower_mark_eV": -6.2, "upper_mark_eV": -3.4}}, "states_at_the_fermi_level_per_eV_per_atom": 0.18, "mean_states_per_eV_per_atom_in_ranges_from_the_fermi_level": {"−1.5 to 0 eV": 0.24, "−0.3 to 0 eV": 0.18, "0 to 0.3 eV": 0.25, "0 to 1.5 eV": 0.38}, "shares_at_the_fermi_level_percent": {"Zr 4d": 77, "C 2p": 11, "N 2p": 8, "the rest": 3}, "states_at_the_fermi_level_per_eV_per_atom_of_its_element": {"Zr 4d": 0.25, "C 2p": 0.1, "N 2p": 0.055}}, "ground_state": {"method": "r²SCAN", "program": "our DFT code", "energy_above_hull_meV_per_atom": 24, "magnetic_order": "none"}, "notes_on_the_results": {"notes": ["Within 1.5 eV of the Fermi level the density of states, per eV and atom and averaged over about 0.1 eV, is highest (0.46) at +1.30 eV. Within 1.5 eV of the Fermi level it is lowest (0.17) at −0.05 eV."]}, "run_times": {"this_property": ["Our DFT code, r²SCAN single point with density of states (15 atoms, 392 k-points, 2,016-point k-mesh for the density of states): 50 s on 16 vCPUs (AMD EPYC)."]}}